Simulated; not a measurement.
{"formula": "LiRu2(P2O7)2", "space_group": "P-1", "property": "orbital make-up of the electronic states", "method": {"name": "r²SCAN, with Löwdin's projections of the states", "program": "our DFT code", "known_error": "In our tests on 61 crystals, our DFT code and VASP agreed within 0.05 eV on a centre and 1 point on a share nine times in ten, but another choice of orbitals often changes a share by 10 to 60% of itself, and typically moves a centre by 0.1 eV, or by 0.3 for an early metal's d and 0.7 for a metal's p."}, "notes": ["Our DFT code projects the states on free atoms' orbitals, made orthogonal by Löwdin's method, and our own script averages over energy, so counts and shares are approximate.", "A shell's centre is the mean energy of the middle 80% of its filled states, over all its element's atoms, and its marks are the means around their 10% and 90% points. Its count includes its share of the bonds, so a formally empty shell has one too.", "What a shell has below the lowest energy that is counted, as in the 2s bands of N, O and F, is left out, so its count can be short.", "Energies are from the Fermi level, and states are counted down to −12 eV. A shell may have gaps between its marks, so its centre is a mean and needn't be a level. Weight in a distant band can pull a mark far out, and the centre too.", "Densities of states are of both spins, and are converged to about 5%, except beside narrow peaks and in dips. Those at the Fermi level are averaged over about 0.1 eV, so beside a steep edge they take in its tail.", "The rest of the states lies in shells that aren't named, such as most elements' outer s, or in no orbital, as between the atoms. Most metals' empty p shells aren't projected on, so their neighbours' counts and shares take in part of that weight.", "The remaining notes are on the crystal's structure and ground state.", "Without a U, r²SCAN can turn an insulating oxide or halide with moments into a metal.", "r²SCAN can give a metal moments that are too large, or that the real one lacks, and can choose the wrong order."], "caution": "The crystal's structure or ground state is in some doubt; see the notes after the results.", "structure": {"cell": {"a": 4.796, "b": 6.851, "c": 8.07, "alpha": 91.65, "beta": 92.09, "gamma": 107.19}, "sites": [["Li", "1a", 0, 0, 0], ["Ru", "1b", 0, 0, 0.5], ["Ru", "1e", 0.5, 0.5, 0], ["P", "2i", 0.0298, 0.6419, 0.7637], ["P", "2i", 0.3848, 0.7614, 0.3037], ["O", "2i", 0.1369, 0.8207, 0.6557], ["O", "2i", 0.125, 0.3041, 0.0849], ["O", "2i", 0.186, 0.8992, 0.307], ["O", "2i", 0.1998, 0.5335, 0.3446], ["O", "2i", 0.2818, 0.5596, 0.809], ["O", "2i", 0.377, 0.2003, 0.5593], ["O", "2i", 0.4881, 0.7591, 0.1268]], "relaxed_in": "r²SCAN", "starting_structure": "a calculated one from the Materials Project"}, "values": {"filled_shells": {"Ru 4d": {"electrons_per_atom": 6.0, "centre_eV": -3.22, "lower_mark_eV": -8.2, "upper_mark_eV": -0.4}, "P 3p": {"electrons_per_atom": 1.0, "centre_eV": -7.37, "lower_mark_eV": -9.1, "upper_mark_eV": -4.0}, "O 2p": {"electrons_per_atom": 4.8, "centre_eV": -5.2, "lower_mark_eV": -8.5, "upper_mark_eV": -2.9}}, "states_at_the_fermi_level_per_eV_per_atom": 0.17, "mean_states_per_eV_per_atom_in_ranges_from_the_fermi_level": {"−1.5 to 0 eV": 0.26, "−0.3 to 0 eV": 0.16, "0 to 0.3 eV": 0.16, "0 to 1.5 eV": 0.095}, "shares_at_the_fermi_level_percent": {"Ru 4d": 75, "O 2p": 21, "P 3p": 2, "the rest": 3}, "states_at_the_fermi_level_per_eV_per_atom_of_its_element": {"Ru 4d": 1.31, "P 3p": 0.014, "O 2p": 0.052}}, "ground_state": {"method": "r²SCAN", "program": "our DFT code", "energy_above_hull_meV_per_atom": 8, "magnetic_order": "ferromagnetic"}, "notes_on_the_results": {"notes": ["Within 1.5 eV of the Fermi level the density of states, per eV and atom and averaged over about 0.1 eV, is highest (0.45) at −1.35 eV. It stays above half of that from −1.58 to −0.68 eV, which reaches beyond those 1.5 eV. Within 1.5 eV of the Fermi level it is lowest (0.000) at +1.25 eV.", "The remaining notes are on the crystal's structure and ground state.", "The ground state leaves out spin–orbit coupling, which is strong on Ru, and can change or remove the moments, and with them the order and any gap."]}, "run_times": {"this_property": ["Our DFT code, r²SCAN single point with density of states (21 atoms, 240 k-points, 1,120-point k-mesh for the density of states, spin-polarised): 3.0 min on 16 vCPUs (AMD EPYC)."]}}